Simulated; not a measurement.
{"formula": "Ti2Nb8Mo", "space_group": "C2/m", "property": "relaxed structure and formation energy", "method": {"name": "r²SCAN", "program": "dft", "known_error": "On alloys and other crystals with few anions or none in our tests, it missed measured formation enthalpies by 0.05 eV per atom and volumes by 1.5% on average. Its competing phases and elements may have used any of our builds. Put on one zero, their energies agreed within 0.13 meV per atom in nine of ten, but about one magnetic run in fifty ended in another state."}, "notes": ["A learned potential took the relaxation's first steps, and DFT finished it. No distortion of lower symmetry was looked for, except any that an order of spins or orbitals brings, so the crystal may be unstable against one.", "The hull is built from a list of measured and predicted phases of these elements, in the same method. Most of those were relaxed by a learned potential and then loosely by DFT, which in a few left the potential's cell as it was.", "In our tests the cohesive energies of 22 transition metals missed by 0.4 eV per atom on average, and a compound carries its elements' errors in proportion.", "The states at the Fermi level are averaged over about 0.1 eV.", "A label such as Nb1 counts that element's sites, in the structure's order.", "The formation energy is relative to ω-Ti (lower in r²SCAN than its usual form), bcc Nb and bcc Mo.", "Our list of phases has no other structure of this formula, so none was compared."], "caution": "Some of these results are doubtful; see the notes after them.", "structure": {"cell": {"a": 15.482, "b": 4.617, "c": 5.41, "beta": 90.3}, "sites": [["Ti", "4i", 0.2739, 0, 0.3636], ["Nb", "4i", 0.0906, 0, 0.4414], ["Nb", "4i", 0.1792, 0, 0.8998], ["Nb", "4i", 0.3588, 0, 0.8278], ["Nb", "4i", 0.4572, 0, 0.2687], ["Mo", "2a", 0, 0, 0]], "relaxed_in": "r²SCAN", "before_relaxation": {"source": "a calculated one from the Alexandria database", "space_group": "C2/m", "cell": {"a": 15.484, "b": 4.643, "c": 5.433, "beta": 90.4}, "sites": [["Ti", "4i", 0.2736, 0, 0.3639], ["Nb", "4i", 0.0909, 0, 0.4437], ["Nb", "4i", 0.1795, 0, 0.9013], ["Nb", "4i", 0.3592, 0, 0.8254], ["Nb", "4i", 0.4567, 0, 0.2686], ["Mo", "2a", 0, 0, 0]]}}, "values": {"formation_energy_eV_per_atom": -0.006, "energy_above_hull_meV_per_atom": 21, "cohesive_energy_eV_per_atom": 6.05, "band_gap_eV": 0.0, "states_at_fermi_level_per_eV_per_atom": 1.23, "unenhanced_sommerfeld_coefficient_mJ_per_K2_per_mol_of_atoms": 2.89, "density_g_per_cm3": 8.03, "volume_Å3_per_atom": 17.58, "magnetic_order": "none", "dimensions_of_bonding": 3, "is_polar": false, "nearest_neighbours_Å": {"Nb–Mo": 2.76, "Nb–Nb": 2.8, "Ti–Nb": 2.81}, "neighbours": {"Ti": "12 Nb at 2.81 to 3.29 Å and 2 Ti at 2.84 Å", "Nb1": "2 Mo at 2.76 and 3.34 Å, 9 Nb at 2.83 to 3.24 Å and 3 Ti (1 at 2.87 and 2 at 3.29 Å)", "Nb2": "9 Nb (4 at 2.80 to 2.83 and 5 at 3.24 to 3.36 Å), 4 Ti (2 at 2.81, 1 at 2.90 and 1 at 3.26 Å) and 1 Mo at 2.83 Å", "Nb3": "8 Nb (7 at 2.80 to 2.90 and 1 at 3.39 Å), 4 Ti (1 at 2.83, 1 at 3.19 and 2 at 3.26 Å) and 2 Mo at 3.31 Å", "Nb4": "2 Mo at 2.81 Å, 11 Nb at 2.82 to 3.39 Å and 1 Ti at 2.89 Å", "Mo": "14 Nb (8 at 2.76 to 2.83 and 6 at 3.31 to 3.34 Å)"}, "lowest_mixture_of_other_formulas": [{"formula": "Nb", "share_of_atoms": 0.545}, {"formula": "Nb2Mo", "space_group": "I4/mmm", "share_of_atoms": 0.273, "formation_energy_eV_per_atom": -0.1, "structure_is_from": "Alexandria"}, {"formula": "Ti", "share_of_atoms": 0.182}], "energy_above_that_mixture_meV_per_atom": 21}, "notes_on_the_results": {"notes": ["The relaxed crystal is itself among the listed phases, one from Alexandria.", "Weak moments appear on a coarse mesh of k-points, but not on the finest. That is from parallel spins. Another start keeps up to 0.20 μB on an atom in its final run, but isn't counted as lower."]}, "run_times": {"relaxation_and_ground_state": ["The learned potential PET-MAD, first guess at the structure, which DFT may not use (11 atoms): 12 s on 4 vCPUs (Intel Xeon).", "r²SCAN single point, 16 runs: from 18 s (11 atoms, 200 k-points, spin-polarised, light settings) to 4.9 min (22 atoms, 96 k-points, spin-polarised, light settings) on 4 vCPUs, summing to 26 min.", "r²SCAN single point, 2 runs (22 atoms, spin-polarised): 45 s (96 k-points, light settings) and 2.0 min (240 k-points) on 16 vCPUs (AMD EPYC).", "r²SCAN relaxation (11 atoms, 192 k-points, spin-polarised, 6 steps): 3.1 min on 4 vCPUs (Intel Xeon Platinum 8259CL).", "r²SCAN relaxation, 3 runs (spin-polarised): from 62 s (11 atoms, 480 k-points, 7 steps) to 4.6 min (22 atoms, 240 k-points, 6 steps) on 16 vCPUs, summing to 6.8 min.", "r²SCAN single point, 3 runs (spin-polarised, light settings): from 2.8 min (11 atoms, 192 k-points) to 21 min (22 atoms, 96 k-points) on 4 vCPUs, summing to 28 min.", "r²SCAN single point (22 atoms, 96 k-points, spin-polarised, light settings): 4.0 min on 4 vCPUs (Intel Xeon 6975P-C).", "r²SCAN single point with band energies (11 atoms, 240 k-points, bands at 316 k-points): 13 s on 16 vCPUs (AMD EPYC).", "Together these used 6.7 vCPU-hours."]}}